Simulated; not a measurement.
{"formula": "K2SBr2Cl4", "space_group": "I4/m", "property": "refractive index and optical absorption", "method": {"name": "r²SCAN+rVV10 by independent particles, moved to HSE06's gap, without excitons, local fields, phonons or spin–orbit coupling", "program": "dft", "known_error": "In our tests on 54 crystals with direct gaps over 1.2 eV, it missed the refractive index measured below the gap by 3% on average, while Abbe numbers were about a quarter too high, and absorption near the edge was often only half the measured."}, "notes": ["The onsets share the error of HSE06's gap. In our tests on 150 semiconductors to which it gave 1 to 4 eV, HSE06 missed the measured gap by 0.3 eV on average, and was up to about 1 eV too narrow in ionic ones.", "Coordinates of k are in the reciprocal axes of the conventional cell.", "The remaining notes are on the crystal's structure and ground state.", "The gap of a halide in r²SCAN+rVV10 is typically 25 to 35% too narrow, by our tests."], "structure": {"cell": {"a": 6.884, "c": 10.027}, "sites": [["K", "4d", 0, 0.5, 0.25], ["S", "2a", 0, 0, 0], ["Br", "4e", 0, 0, 0.2486], ["Cl", "8h", 0.208, 0.2663, 0]], "relaxed_in": "r²SCAN+rVV10", "starting_structure": "a calculated one, made by putting other elements into a structure from the Materials Project or the Crystallography Open Database and relaxing it with the learned potential PET-OMat"}, "values": {"refractive_index_at_long_wavelengths": 2.28, "electronic_permittivity": 5.2, "refractive_index_at_589_nm": 2.57, "refractive_index_at_589_nm_by_polarisation": {"across c": 2.4, "along c": 2.87}, "birefringence_at_long_wavelengths": 0.248, "birefringence_at_589_nm": 0.464, "abbe_number": null, "onset_of_direct_absorption_at_1_per_μm_eV": 2.73, "onset_above_band_gap_eV": 0.46, "onset_of_direct_absorption_at_10_per_μm_eV": 2.79, "direct_absorption_at_589_nm_per_μm": 0, "efficiency_of_an_ideal_solar_cell_0.5_μm_thick_by_direct_absorption_percent": 6.7}, "ground_state": {"method": "r²SCAN+rVV10", "program": "dft", "energy_above_hull_meV_per_atom": 17, "magnetic_order": "none"}, "notes_on_the_results": {"notes": ["Every transition is moved up by 0.51 eV, which makes the least direct gap 2.73 eV, as in HSE06. The band gap in HSE06 is 2.27 eV, and without phonons nothing is absorbed between the two.", "The transition across r²SCAN+rVV10's least direct gap, at the zone-boundary point k = (0.5, 0, 0.5), is allowed: its Kane energy 2|p|²/m is 1.63 eV, as a mean over polarisations (0.82 across c and 3.3 along c).", "Up to 10 eV, the mean ε₂, smoothed by 0.1 eV, has peaks of 8.7 at 3.1 eV and 6.6 at 3.8 eV.", "The mean index rises by 0.4030 from 656 to 486 nm, for an Abbe number of 3.9, which doesn't count, since the crystal absorbs at or near those wavelengths.", "Sunlight (AM1.5G) offers 9.5 mA/cm² above the band gap of 2.27 eV, of which a film 500 nm thick on a mirror, with no reflection at its front, absorbs 3.7 by direct transitions. With only the radiative loss of a perfect absorber with that gap, a film's efficiency would be 6.7%. With so indirect a gap a real film also absorbs with a phonon's help, as silicon does, and could be far more efficient."]}, "run_times": {"this_property": ["HSE06 single point with band energies (9 atoms, 4×4×4 k-mesh, bands at 1 k-point): 18 s on 16 vCPUs (Intel Xeon).", "r²SCAN+rVV10 single point with independent-particle optics (9 atoms, 4×4×4 k-mesh, 77 bands, k·p interpolation between the k-points): 27 s on 4 vCPUs (Intel Xeon).", "r²SCAN+rVV10 single point with independent-particle optics (9 atoms, 4×4×4 k-mesh, 1 k-point for the optics, 17 empty bands): 25 s on 4 vCPUs (Intel Xeon).", "Together these used 8.3 vCPU-minutes."]}}